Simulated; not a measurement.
{"material": "amorphous Ge₀.₇Zr₀.₃O₂ on monolayer WS₂", "family": "amorphous insulators on monolayer channels", "design": {"channel": "WS2", "host": "Ge", "guest": "Zr", "share": 0.3, "nitrogen": 0}, "what": "one periodic stack of amorphous Ge₀.₇Zr₀.₃O₂ and monolayer WS₂, with two interfaces", "formula": "W12Zr12Ge28H8O84S24", "method": "A stack is periodic, with one perfect trigonal prismatic sheet of 12 formula units between the two faces of a film of the insulator. The film was melted and quenched alone by the learned potential PET-MAD, with every mass set to 25 u, and four hydrogens on each face, which extra anions balance (two H₂O in an oxide). Restraints kept it within 21 Å, the anions apart, and each hydrogen on an anion near its face. That potential, with D3's dispersion, laid the sheet on the film and set the stack's height. Then r²SCAN+rVV10 relaxed its atoms for up to about eight steps at Γ, and r²SCAN at one other k-point lined up the sheet and the film's middle by the potentials at their atoms. The insulator's edges are medians over 6 cells of the glass alone, which PET-MAD quenched and r²SCAN relaxed. They are from PBE0 with 1/ε∞ of exact exchange, in one snapshot of PET-MAD's zero-point and 300 K vibrations. The sheet is cut from the 2H crystal, as r²SCAN+rVV10 relaxes that. Its edges are the free sheet's in HSE06, each moved as spin–orbit coupling moves r²SCAN's. The code is our DFT code, but for the crystal, the spin–orbit shifts and the glass's ε∞, which are VASP's.", "check_against_measurements": {"summary": "This method failed its check, against 20 barriers for holes by photoemission on MoS₂ and WS₂ of one or more layers. A change of insulator was 1.31 eV off (root mean square), where 0.5 was allowed and predicting no change gives 1.28. The values were 1.0 eV off, and the worst, one each of TiO₂ and ZnO, 2.5 eV. Three changes of channel on silica were 0.95 eV off, against 0.57. Six conduction edges by internal photoemission were from 0.4 eV too low to 1.4 eV too high. These figures are from before hydrogen was tethered to the anions in the melt. The channel's gap, which the barrier for electrons subtracts, is unchecked, as are the density, the permittivity and the bonds.", "properties": {}}, "caveats": ["The barriers rest on the dipoles of the film's faces, which the potential and the assumed amount of hydrogen set, and the standard errors leave that out. The potential feels no long-range field, and nothing keeps a film unpolarised. So a stack's barriers are for the film's middle, between faces whose own can differ by 2 eV. An insulator that is grown on a sheet may meet it quite differently, and its screening of the sheet's gap isn't included.", "A stack has a gap if r²SCAN gives it over 0.3 eV at its one k-point. The others are averaged in, and the mean is unsound if they are the majority.", "By our own rule, a cell is partly crystallised if its cations' strongest Bragg peak is over half a perfect crystal's. Glassy ones have 0.15 to 0.4 of it, and some lie between.", "The hybrid's gaps of these glasses can miss those of real films by about 2 eV either way. Silica's is 9.9 eV against a measured 8.9 (Afanas'ev and Stesmans, 2000).", "The quick quench leaves defects in some films, such as molecules of water, or silicon with under four anions."], "this_stack": {"electron_barrier_ev": 0.196, "hole_barrier_ev": 4.055, "r2scan_gap_at_one_k_point_ev": 2.113}, "mean_of_all_stacks": {"electron_barrier_ev": 0.662, "hole_barrier_ev": 3.59, "percent_with_a_gap": 100.0}, "partly_crystallised": false, "strongest_bragg_peak_of_the_cations": 0.185, "closest_pair_across_without_hydrogen": {"atoms": "S–O", "angstrom": 3.08}, "hydrogens_on_no_anion": 0, "quench_ps": 15.0, "structure_from_learned_potential": {"lattice_angstrom": [[10.97, 0.0, 0.0], [-5.485, 9.5, 0.0], [0.0, 0.0, 27.973]], "sites_fractional": [["W", 0.1685, 0.6768, 0.0552], ["S", 0.8348, 0.3427, 0.9995], ["S", 0.835, 0.3446, 0.1108], ["W", 0.3353, 0.0105, 0.0558], ["S", 0.0019, 0.6773, 0.9992], ["S", 0.0009, 0.6757, 0.1102], ["W", 0.1685, 0.1768, 0.056], ["S", 0.835, 0.844, 0.0001], ["S", 0.8357, 0.8432, 0.1115], ["W", 0.335, 0.511, 0.0564], ["S", 0.002, 0.1762, 0.0], ["S", 0.0016, 0.1769, 0.1115], ["W", 0.5017, 0.8434, 0.0559], ["S", 0.1686, 0.5097, 0.9999], ["S", 0.1666, 0.5103, 0.1116], ["W", 0.5018, 0.3441, 0.0559], ["S", 0.1692, 0.0111, 0.0001], ["S", 0.1679, 0.0095, 0.1116], ["W", 0.6684, 0.677, 0.0557], ["S", 0.3346, 0.3449, 0.0011], ["S", 0.3352, 0.3437, 0.1121], ["W", 0.835, 0.0098, 0.0559], ["S", 0.5014, 0.6766, 0.0001], ["S", 0.5027, 0.6776, 0.1119], ["W", 0.6681, 0.1767, 0.0557], ["S", 0.3357, 0.8443, 0.9999], ["S", 0.3341, 0.8433, 0.1115], ["W", 0.8345, 0.5101, 0.0549], ["S", 0.5016, 0.1776, 0.0001], ["S", 0.5023, 0.1778, 0.1117], ["W", 0.0017, 0.8435, 0.0554], ["S", 0.6671, 0.5102, 0.9996], ["S", 0.6696, 0.511, 0.1113], ["W", 0.0016, 0.3431, 0.0556], ["S", 0.6685, 0.01, 0.0001], ["S", 0.6688, 0.011, 0.1117], ["Zr", 0.0989, 0.7253, 0.27], ["O", 0.6493, 0.4263, 0.8085], ["O", 0.7861, 0.4991, 0.5739], ["O", 0.6, 0.4011, 0.2912], ["O", 0.5742, 0.7727, 0.3958], ["O", 0.2878, 0.2079, 0.5277], ["O", 0.8219, 0.3145, 0.3003], ["O", 0.7938, 0.9656, 0.7163], ["O", 0.3618, 0.1644, 0.3299], ["O", 0.8901, 0.6645, 0.4795], ["O", 0.9289, 0.9569, 0.8038], ["O", 0.7324, 0.4384, 0.7239], ["O", 0.8221, 0.08, 0.3513], ["O", 0.2915, 0.9399, 0.5037], ["O", 0.0369, 0.5065, 0.2645], ["Ge", 0.2611, 0.1839, 0.8595], ["O", 0.3038, 0.8527, 0.2582], ["O", 0.7775, 0.333, 0.4666], ["Ge", 0.0611, 0.4936, 0.7638], ["O", 0.1591, 0.7952, 0.6652], ["Ge", 0.8632, 0.2298, 0.6142], ["O", 0.3587, 0.9086, 0.3568], ["Zr", 0.9545, 0.2993, 0.4895], ["O", 0.3126, 0.1271, 0.4311], ["Ge", 0.5427, 0.2439, 0.3205], ["Ge", 0.4499, 0.9382, 0.5264], ["Ge", 0.8779, 0.6811, 0.5848], ["O", 0.5953, 0.7581, 0.6501], ["O", 0.0271, 0.0608, 0.5716], ["Zr", 0.6974, 0.8762, 0.3408], ["Zr", 0.2157, 0.0295, 0.3706], ["Ge", 0.404, 0.1792, 0.6328], ["O", 0.1656, 0.5786, 0.6162], ["O", 0.8541, 0.7897, 0.3874], ["O", 0.9226, 0.4593, 0.3848], ["Ge", 0.5504, 0.7588, 0.4567], ["O", 0.1892, 0.2818, 0.836], ["O", 0.1447, 0.8122, 0.4151], ["Ge", 0.0681, 0.8587, 0.697], ["Ge", 0.8266, 0.8606, 0.7545], ["O", 0.4319, 0.8964, 0.5873], ["Ge", 0.2413, 0.7457, 0.3856], ["O", 0.0692, 0.9467, 0.4851], ["O", 0.3798, 0.277, 0.9055], ["O", 0.9026, 0.3891, 0.7945], ["O", 0.0433, 0.2865, 0.6265], ["Zr", 0.6666, 0.3227, 0.5311], ["O", 0.8075, 0.3194, 0.6512], ["O", 0.8729, 0.6531, 0.6463], ["Ge", 0.1394, 0.0809, 0.6163], ["O", 0.0555, 0.415, 0.7098], ["O", 0.9038, 0.6096, 0.3099], ["O", 0.2707, 0.7206, 0.5237], ["O", 0.5602, 0.2934, 0.6034], ["O", 0.8043, 0.7776, 0.5655], ["O", 0.0829, 0.0998, 0.3692], ["Ge", 0.0014, 0.4564, 0.33], ["O", 0.0835, 0.8715, 0.3181], ["Ge", 0.4828, 0.5771, 0.6456], ["O", 0.9999, 0.2676, 0.4251], ["Ge", 0.9969, 0.1951, 0.3703], ["Ge", 0.1829, 0.8141, 0.7861], ["Zr", 0.226, 0.7765, 0.6025], ["O", 0.6234, 0.1708, 0.7745], ["Zr", 0.9031, 0.9421, 0.5199], ["O", 0.0535, 0.7523, 0.5621], ["O", 0.8473, 0.2833, 0.5556], ["O", 0.4576, 0.5235, 0.5864], ["O", 0.7579, 0.0465, 0.6232], ["O", 0.4261, 0.5964, 0.4838], ["Zr", 0.0962, 0.7437, 0.4873], ["O", 0.4011, 0.4439, 0.769], ["O", 0.9144, 0.7757, 0.7315], ["Ge", 0.4411, 0.9331, 0.2981], ["O", 0.0778, 0.7994, 0.8347], ["O", 0.3599, 0.8737, 0.7904], ["O", 0.5606, 0.4118, 0.5049], ["Ge", 0.7531, 0.3862, 0.4088], ["Ge", 0.1487, 0.4498, 0.6559], ["O", 0.6694, 0.713, 0.7722], ["Ge", 0.2426, 0.5783, 0.4853], ["O", 0.8727, 0.0926, 0.4991], ["O", 0.0692, 0.3402, 0.3311], ["Ge", 0.2532, 0.0756, 0.4881], ["O", 0.3608, 0.1477, 0.8175], ["O", 0.5474, 0.1221, 0.5246], ["O", 0.4113, 0.5406, 0.8648], ["O", 0.1595, 0.6345, 0.3368], ["O", 0.1155, 0.0353, 0.8827], ["Ge", 0.8981, 0.7553, 0.3289], ["O", 0.2674, 0.0197, 0.6049], ["O", 0.7713, 0.4331, 0.2122], ["Ge", 0.7347, 0.3508, 0.7775], ["Ge", 0.8708, 0.3754, 0.2369], ["O", 0.4478, 0.1618, 0.6904], ["O", 0.0426, 0.9823, 0.6655], ["O", 0.8515, 0.7785, 0.8866], ["Ge", 0.9908, 0.892, 0.8496], ["O", 0.7159, 0.7665, 0.4712], ["O", 0.9058, 0.2523, 0.2093], ["O", 0.2844, 0.2466, 0.6317], ["O", 0.0001, 0.7193, 0.2122], ["O", 0.2014, 0.945, 0.7431], ["O", 0.1843, 0.4045, 0.5073], ["O", 0.548, 0.8595, 0.2989], ["O", 0.3221, 0.5116, 0.6752], ["O", 0.7921, 0.8043, 0.2986], ["O", 0.2004, 0.5284, 0.8019], ["O", 0.061, 0.5397, 0.4776], ["O", 0.5337, 0.9499, 0.6966], ["Ge", 0.6673, 0.9305, 0.6709], ["O", 0.307, 0.6772, 0.428], ["Ge", 0.3011, 0.4521, 0.8155], ["O", 0.5492, 0.8965, 0.4866], ["Zr", 0.3959, 0.4191, 0.5268], ["O", 0.5553, 0.1117, 0.2879], ["Zr", 0.4546, 0.031, 0.7403], ["Ge", 0.7819, 0.6734, 0.4369], ["O", 0.69, 0.5073, 0.4109], ["O", 0.6226, 0.2477, 0.3762], ["O", 0.0821, 0.6589, 0.7537], ["O", 0.5725, 0.5037, 0.677], ["Zr", 0.7263, 0.443, 0.6501], ["Zr", 0.5984, 0.5169, 0.7534], ["H", 0.7932, 0.2176, 0.3089], ["H", 0.9776, 0.2451, 0.2269], ["H", 0.661, 0.4152, 0.2632], ["H", 0.9071, 0.6361, 0.207], ["H", 0.4108, 0.3764, 0.9023], ["H", 0.4581, 0.2184, 0.8241], ["H", 0.8324, 0.6836, 0.8822], ["H", 0.4894, 0.6321, 0.8563]]}, "structure_after_r2scan": {"lattice_angstrom": [[10.97, 0.0, 0.0], [-5.485, 9.5, 0.0], [0.0, 0.0, 27.973]], "sites_fractional": [["W", 0.2089, 0.7334, 0.0482], ["S", 0.8755, 0.3997, 0.9926], ["S", 0.876, 0.401, 0.1047], ["W", 0.3759, 0.067, 0.0486], ["S", 0.0422, 0.7338, 0.992], ["S", 0.0428, 0.7337, 0.1042], ["W", 0.2092, 0.2335, 0.0487], ["S", 0.8758, 0.9008, 0.9926], ["S", 0.8761, 0.9, 0.1048], ["W", 0.3758, 0.5673, 0.049], ["S", 0.0423, 0.2332, 0.9926], ["S", 0.0426, 0.2335, 0.1048], ["W", 0.5424, 0.9002, 0.0486], ["S", 0.2092, 0.5663, 0.9924], ["S", 0.2086, 0.5673, 0.1047], ["W", 0.5426, 0.4001, 0.0488], ["S", 0.2096, 0.0672, 0.9926], ["S", 0.209, 0.0665, 0.1047], ["W", 0.7093, 0.7336, 0.0486], ["S", 0.376, 0.4015, 0.9932], ["S", 0.3758, 0.4002, 0.1049], ["W", 0.8756, 0.0668, 0.0488], ["S", 0.5424, 0.7333, 0.9926], ["S", 0.5429, 0.7339, 0.1048], ["W", 0.7089, 0.2334, 0.0489], ["S", 0.3761, 0.9006, 0.9923], ["S", 0.3753, 0.8997, 0.1045], ["W", 0.8758, 0.567, 0.0484], ["S", 0.5427, 0.2336, 0.9927], ["S", 0.5422, 0.2334, 0.105], ["W", 0.0425, 0.9004, 0.0484], ["S", 0.7087, 0.5668, 0.9924], ["S", 0.7096, 0.567, 0.1047], ["W", 0.0424, 0.4001, 0.0486], ["S", 0.7092, 0.0671, 0.9927], ["S", 0.7085, 0.0663, 0.1049], ["Zr", 0.0701, 0.7054, 0.2706], ["O", 0.6956, 0.4613, 0.8126], ["O", 0.7706, 0.4839, 0.5849], ["O", 0.5707, 0.3782, 0.2962], ["O", 0.5795, 0.7705, 0.4018], ["O", 0.2821, 0.1948, 0.5321], ["O", 0.7933, 0.2967, 0.3029], ["O", 0.8163, 0.9545, 0.7044], ["O", 0.3368, 0.1386, 0.335], ["O", 0.8734, 0.6302, 0.4905], ["O", 0.9341, 0.9598, 0.7975], ["O", 0.7373, 0.4211, 0.7271], ["O", 0.7981, 0.061, 0.3462], ["O", 0.2802, 0.9276, 0.5088], ["O", 0.0072, 0.4883, 0.2643], ["Ge", 0.2462, 0.1841, 0.8534], ["O", 0.2738, 0.8395, 0.26], ["O", 0.7624, 0.3182, 0.4703], ["Ge", 0.0724, 0.5053, 0.7598], ["O", 0.1695, 0.7608, 0.6701], ["Ge", 0.8553, 0.2071, 0.612], ["O", 0.3346, 0.8868, 0.36], ["Zr", 0.9443, 0.2859, 0.4898], ["O", 0.2733, 0.1016, 0.4355], ["Ge", 0.5186, 0.222, 0.3251], ["Ge", 0.4443, 0.932, 0.5276], ["Ge", 0.8818, 0.6656, 0.5973], ["O", 0.5707, 0.7374, 0.6472], ["O", 0.0345, 0.0471, 0.5797], ["Zr", 0.6666, 0.8567, 0.3402], ["Zr", 0.1846, 0.0064, 0.3738], ["Ge", 0.3933, 0.1574, 0.6378], ["O", 0.1882, 0.5601, 0.6102], ["O", 0.8728, 0.7722, 0.4003], ["O", 0.9023, 0.437, 0.3897], ["Ge", 0.5544, 0.7537, 0.4625], ["O", 0.1924, 0.2896, 0.8239], ["O", 0.1306, 0.7877, 0.4219], ["Ge", 0.0236, 0.7677, 0.6976], ["Ge", 0.8229, 0.8553, 0.752], ["O", 0.4358, 0.8838, 0.5874], ["Ge", 0.2191, 0.7215, 0.3875], ["O", 0.0478, 0.9198, 0.4955], ["O", 0.3796, 0.2746, 0.8951], ["O", 0.9248, 0.3891, 0.794], ["O", 0.0334, 0.2709, 0.6277], ["Zr", 0.6597, 0.3168, 0.5349], ["O", 0.7743, 0.265, 0.6522], ["O", 0.8919, 0.6125, 0.6571], ["Ge", 0.1224, 0.0285, 0.6267], ["O", 0.0456, 0.4363, 0.7025], ["O", 0.8811, 0.5777, 0.3165], ["O", 0.2663, 0.7101, 0.5217], ["O", 0.5388, 0.2769, 0.6049], ["O", 0.8028, 0.7575, 0.5783], ["O", 0.0585, 0.0843, 0.3677], ["Ge", 0.9689, 0.4443, 0.331], ["O", 0.0547, 0.8429, 0.323], ["Ge", 0.4748, 0.5533, 0.6495], ["O", 0.9577, 0.2269, 0.4262], ["Ge", 0.9697, 0.1774, 0.3683], ["Ge", 0.1775, 0.839, 0.783], ["Zr", 0.2325, 0.7578, 0.6059], ["O", 0.6347, 0.1779, 0.7845], ["Zr", 0.8914, 0.9287, 0.5336], ["O", 0.0497, 0.7261, 0.57], ["O", 0.842, 0.2798, 0.557], ["O", 0.4353, 0.4875, 0.5914], ["O", 0.7614, 0.0192, 0.6135], ["O", 0.4237, 0.5921, 0.4874], ["Zr", 0.0844, 0.7249, 0.4936], ["O", 0.4365, 0.4503, 0.7698], ["O", 0.8626, 0.7225, 0.7339], ["Ge", 0.4101, 0.9109, 0.3004], ["O", 0.0875, 0.8185, 0.8363], ["O", 0.3534, 0.8874, 0.7806], ["O", 0.5564, 0.4072, 0.5077], ["Ge", 0.7335, 0.3692, 0.4128], ["Ge", 0.1476, 0.4356, 0.6546], ["O", 0.6548, 0.729, 0.7709], ["Ge", 0.2362, 0.5652, 0.4838], ["O", 0.8763, 0.0861, 0.5101], ["O", 0.0427, 0.3307, 0.3341], ["Ge", 0.2303, 0.055, 0.4939], ["O", 0.3215, 0.1102, 0.8141], ["O", 0.5386, 0.1161, 0.5266], ["O", 0.4047, 0.5428, 0.862], ["O", 0.1339, 0.6178, 0.3376], ["O", 0.0941, 0.049, 0.8799], ["Ge", 0.876, 0.7214, 0.3401], ["O", 0.267, 0.9937, 0.6107], ["O", 0.732, 0.4139, 0.2186], ["Ge", 0.7548, 0.3589, 0.7844], ["Ge", 0.838, 0.3573, 0.2383], ["O", 0.4803, 0.1687, 0.6913], ["O", 0.997, 0.88, 0.6556], ["O", 0.8306, 0.7768, 0.8773], ["Ge", 0.9836, 0.8969, 0.8477], ["O", 0.7139, 0.7553, 0.48], ["O", 0.8641, 0.23, 0.2102], ["O", 0.2542, 0.1919, 0.6503], ["O", 0.9565, 0.6977, 0.2175], ["O", 0.1371, 0.9181, 0.7363], ["O", 0.1798, 0.3886, 0.5028], ["O", 0.5087, 0.827, 0.3004], ["O", 0.3122, 0.4796, 0.6794], ["O", 0.7572, 0.7582, 0.3124], ["O", 0.2308, 0.5457, 0.7862], ["O", 0.0516, 0.5224, 0.4809], ["O", 0.5672, 0.9557, 0.6962], ["Ge", 0.6767, 0.9123, 0.6644], ["O", 0.2894, 0.6441, 0.4246], ["Ge", 0.3187, 0.4614, 0.8082], ["O", 0.5467, 0.8939, 0.4877], ["Zr", 0.3851, 0.4046, 0.5283], ["O", 0.5319, 0.089, 0.2934], ["Zr", 0.4956, 0.0409, 0.7399], ["Ge", 0.7772, 0.6558, 0.4472], ["O", 0.679, 0.4978, 0.416], ["O", 0.5969, 0.2315, 0.3819], ["O", 0.0695, 0.6643, 0.7565], ["O", 0.583, 0.4999, 0.679], ["Zr", 0.7063, 0.3992, 0.6559], ["Zr", 0.6379, 0.5409, 0.7562], ["H", 0.7741, 0.2013, 0.3104], ["H", 0.9572, 0.2451, 0.2166], ["H", 0.6299, 0.3939, 0.267], ["H", 0.8643, 0.6151, 0.2103], ["H", 0.407, 0.3737, 0.8961], ["H", 0.412, 0.1349, 0.8282], ["H", 0.8391, 0.7023, 0.8925], ["H", 0.4882, 0.6336, 0.8573]]}, "definitions": "The barrier for holes is the channel's valence edge less the insulator's, and that for electrons is the insulator's conduction edge less the channel's. By our own rule, the glass's valence edge passes over one filled level for every 20 anions, which in oxides usually puts it 0.2 to 0.7 eV under the highest, and with nitrogen can put it further. Its conduction edge passes over up to as many empty levels that are spread over fewer than ten atoms.", "run_times": ["r²SCAN and HSE06 on the channel in our DFT code, 2 runs (3 to 12 atoms): 22 to 28 s each on 16 vCPUs (AMD EPYC, Intel Xeon).", "melt, quench and vibrations of the glass with PET-MAD, 6 runs (111 atoms): 2,036 to 2,471 s each on 4 vCPUs (AMD EPYC).", "r²SCAN relaxation of the glass in our DFT code, 6 runs (111 atoms): 193 to 718 s each on 16 vCPUs (AMD EPYC, Intel Xeon).", "levels of the glass in our DFT code, once with HSE06 and twice with dielectric-dependent PBE0, 6 runs (111 atoms): 294 to 1,999 s each on 16 vCPUs (AMD EPYC, Intel Xeon).", "melt and quench of the film with PET-MAD, 16 runs (132 atoms): 1,070 to 3,386 s each on 4 vCPUs (AMD EPYC, Intel Xeon).", "relaxation of the sheet on the film with PET-MAD and D3, 16 runs (168 atoms): 428 to 633 s each on 4 vCPUs (AMD EPYC).", "r²SCAN+rVV10 relaxation of the stack in our DFT code, 16 runs (168 atoms): 68 to 297 s each on 16 vCPUs (AMD EPYC, Intel Xeon)."]}